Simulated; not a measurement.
{"formula": "LiTiO2", "space_group": "Fddd", "property": "magnetic ground state among collinear orders", "method": {"name": "r²SCAN+U (U = 1.4 eV on Ti)", "program": "dft", "known_error": "On oxides and halides with a U in our tests, it told rightly whether a magnet has a net moment or is an antiferromagnet in 158 of 184, missed measured ordered moments by 0.3 μB on average, and gave an order to 10 of 11 that really have none. Its competing phases and elements may have used one too. Put on one zero, their energies agreed within 0.13 meV per atom in nine of ten, but about one magnetic run in fifty ended in another state."}, "notes": ["The moments are spins alone, and a site's is that within a sphere whose radius is about 0.4 of its atom's shortest bond.", "A U can give moments to a compound with one d electron that really has none, as it does the metal SrVO₃, and VO₂, whose ions really pair.", "With a U, an order of the d orbitals can distort a crystal far more than it really does."], "caution": "Some of these results are doubtful; see the notes after them.", "values": {"magnetic_order": "antiferromagnetic", "kind_of_order_is_decided_in_this_method": true, "net_moment_μB_per_formula_unit": 0.0, "site_moments_μB": {"Ti": [0.65, -0.65]}, "list_of_orders": [{"order": "the ground state's order (spins opposed in half of the Ti–Ti pairs at 3.01 Å, all at 4.09 Å, none at 5.27 Å and all at 5.30 Å)", "energy_meV_per_magnetic_atom": -29}, {"order": "spins opposed in half of the Ti–Ti pairs at 3.01 Å, all at 4.09 Å, half at 5.27 Å and half at 5.30 Å", "energy_meV_per_magnetic_atom": -28}, {"order": "spins opposed in half of the Ti–Ti pairs at 3.01 Å, all at 4.09 Å, all at 5.27 Å and none at 5.30 Å", "energy_meV_per_magnetic_atom": -27}, {"order": "spins opposed in 1/4 of the Ti–Ti pairs at 3.01 Å, half at 4.09 Å, half at 5.27 Å and half at 5.30 Å", "energy_meV_per_magnetic_atom": -18.1}, {"order": "parallel spins", "energy_meV_per_magnetic_atom": 0}]}, "structure": {"origin_choice": 2, "cell": {"a": 5.734, "b": 5.816, "c": 8.749}, "sites": [["Li", "8a", 0.125, 0.125, 0.125], ["Ti", "8b", 0.125, 0.125, 0.625], ["O", "16g", 0.125, 0.125, 0.3836]], "relaxed_in": "r²SCAN+U (U = 1.4 eV on Ti)", "starting_structure": "a calculated one from the Materials Project"}, "ground_state": {"method": "r²SCAN+U", "program": "dft", "energy_above_hull_meV_per_atom": 7}, "notes_on_the_results": {"notes": ["By their coarse meshes of k-points, the list's energies can be several meV off.", "The crystal's relaxation began in space group I4_1/amd with 8 atoms in the primitive cell, and didn't keep that symmetry.", "The crystal lies 7 meV per atom above another structure of this formula, one from the Materials Project in space group C2/c.", "Spins are opposed in half of the Ti–Ti pairs at 2.99 Å and in all at 4.08 Å. The spins form alternating (1 0 −1) layers, 2.4 Å apart. In the usual tetragonal axes of the undistorted crystal, they are (112) layers. The pairs that O bridges at over 140° are Ti–O–Ti at 4.08 Å (176°), all opposed.", "This is the lowest state found from ten collinear starts. The list's distances and energies, per Ti, are from rougher runs with fewer k-points, on the structure relaxed from parallel spins. With the two compared states relaxed and with the full k-points, this state lies 33 meV per Ti below parallel spins. The list leaves out further states, from −17.8 up.", "The electrons with a U may settle in several states, and this is the lowest that a search found in this cell. The orbitals with a U have less symmetry than the starting structure, and the atoms were free to follow. A run that starts from free atoms' orbitals, with high parallel spins, ends instead in a metal. Before DFT's relaxation, which may have begun from a structure that a learned potential had relaxed, that lies 5 meV per atom above the lowest state that a search of the orbitals finds."]}}